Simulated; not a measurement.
{"formula": "Ti5NbBi2", "space_group": "P-4m2", "property": "surface energy and work function", "of": {"face": "(0 0 1)", "termination": "half a plane of Ti, with Bi at 1.26 Å beneath it as cut"}, "method": {"name": "r²SCAN on a slab", "program": "dft", "known_error": "In our r²SCAN tests on four faces of Fe and Ni, work functions were 0.25 to 1.0 eV too low, and Fe's mean surface energy matched measurement; other magnets' are untested."}, "notes": ["The slab was started in the crystal's magnetic order, and no other was tried at the face.", "The surface stress is rough: in our test on one face of a metal, it went from 0.8 to 1.9 N/m with the mesh and the thickness.", "The moments are sizes, for each element's outermost atoms, however deep those lie. Each is within a sphere whose radius is about 0.4 of its atom's shortest bond, so a change in that bond at the face changes the value by that alone.", "The cut leaves half of one plane on each side, and a face that ends in a whole plane can have very different values.", "The cut breaks 28.3 Ti–Ti (3.28 to 3.39 Å), 21.2 Ti–Bi (2.94 to 2.97 Å) and 3.5 Ti–Nb (2.66 Å) bonds per nm², for the two new faces together.", "The slab is bare and stoichiometric. A learned potential (PET-OMat) chose its cut and starting positions, from which r²SCAN relaxed it. A reconstruction may have been missed, and no other thickness was tried.", "The values leave out spin–orbit coupling.", "The remaining notes are on the crystal's structure and ground state.", "r²SCAN can give a metal moments that are too large, or that the real one lacks, and can choose the wrong order."], "structure": {"cell": {"a": 5.321, "c": 5.318}, "sites": [["Ti", "1a", 0, 0, 0], ["Ti", "4k", 0.2473, 0.5, 0.2643], ["Nb", "1d", 0, 0, 0.5], ["Bi", "2g", 0, 0.5, 0.7628]], "relaxed_in": "r²SCAN", "starting_structure": "a guess, made by putting other elements into another crystal's structure, and relaxing or resizing it with learned potentials", "slab": {"atoms": 32, "thickness_A": 10.6, "surface_cell": {"a": 7.53, "b": 7.53, "gamma": 90.0}}}, "values": {"surface_energy_J_per_m2": 1.41, "work_function_eV": 3.47, "tensile_surface_stress_averaged_over_directions_N_per_m": 1.9, "outer_atoms_move_out_from_slab_middle_A": {"Ti": -0.22}, "moment_within_spheres_of_topmost_atoms_μB": {"Ti": 1.05}, "their_moment_within_spheres_in_the_crystal_μB": {"Ti": 0.61}}, "ground_state": {"method": "r²SCAN", "program": "dft", "energy_above_hull_meV_per_atom": 26, "magnetic_order": "ferromagnetic"}, "notes_on_the_results": {"notes": ["Another cut of this face gives 1.46 J/m², as the mean of its two sides."]}, "run_times": {"this_property": ["The learned potential PET-OMat, first guess at the structure, which DFT may not use (8 atoms): 9 s on 4 vCPUs (AMD EPYC).", "The learned potential PET-OMat, screening and relaxations of candidate slabs, 3 runs (at most 96 atoms): from 35 s (1 face) to 2.6 min (12 faces) on 16 vCPUs, summing to 3.8 min.", "r²SCAN relaxation in a fixed cell, 6 runs (spin-polarised, cell with vacuum): from 71 s (16 atoms, 49 k-points, 7 steps) to 4.2 min (32 atoms, 25 k-points, 7 steps) on 16 vCPUs (Intel Xeon), summing to 17 min.", "r²SCAN single point, 11 runs (spin-polarised): from 33 s (8 atoms, 1,573 k-points) to 8.6 min (32 atoms, 64 k-points, cell with vacuum) on 16 vCPUs (Intel Xeon), summing to 35 min.", "Together these used 15 vCPU-hours.", "These runs were for 6 cuts of its faces together."]}}